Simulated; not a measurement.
{"formula": "TiV3N4", "space_group": "Pm-3m", "property": "dilute substitutional solute", "of": {"solute": "Cu"}, "method": {"name": "r²SCAN supercell, relaxed in a fixed cell and corrected for its strain", "program": "dft", "known_error": "In pure non-magnetic metals, plain r²SCAN missed 22 measured heats of solution by 0.13 eV on average and up to 0.5, 32 changes of volume by 0.6 Å³ and up to 3.8, with transition metals' the worst, and 18 bindings with a vacancy by 0.07 eV and up to 0.2, and all three heats at saturation were 0.3 to 0.7 eV too high; no compound was checked; no magnet was checked in this functional."}, "notes": ["One atom of Cu took the place of one of V or Ti or N in an antiferromagnetic supercell of 96 atoms that repeats every 10.2 Å, and the atoms were relaxed in the fixed cell. Each of four unlike sites was calculated.", "No site between the atoms was calculated. Each relaxation kept its starting symmetry, so a lower form with less would have been missed. Zero-point motion and the entropy of vibrations are left out.", "An element's sites are numbered in the order in which the structure lists them.", "The remaining notes are on the crystal's structure and ground state.", "r²SCAN can give a metal moments that are too large, or that the real one lacks, and can choose the wrong order."], "caution": "The crystal's structure or ground state is in some doubt; see the notes after the results.", "values": {"replaces": "V", "heat_of_solution_from_its_element_eV": 1.79, "chemical_potential_of_the_replaced_atom_for_that_heat_from_its_element_eV": -1.68, "heat_of_solution_at_saturation_eV": 1.79, "change_of_volume_Å3_per_solute_atom": -0.7}, "structure": {"cell": {"a": 4.18}, "sites": [["Ti", "1a", 0, 0, 0], ["V", "3c", 0, 0.5, 0.5], ["N", "1b", 0.5, 0.5, 0.5], ["N", "3d", 0.5, 0, 0]], "relaxed_in": "r²SCAN", "starting_structure": "an ordered model of a disordered alloy, made by putting other elements into a structure from the Materials Project or the Crystallography Open Database and relaxing it with the learned potential PET-OMat"}, "ground_state": {"method": "r²SCAN", "program": "dft", "energy_above_hull_meV_per_atom": 70, "magnetic_order": "antiferromagnetic"}, "notes_on_the_results": {"notes": ["Its heat of solution on V is 1.79 eV, counted from fcc Cu (space group Fm-3m). That is for the growth of the host that favours the solute most, with a chemical potential, counted from the element at 0 K, of −1.68 eV for V, in equilibrium with N₂ gas at 1000 K and 1 bar and solid TiN from the Materials Project. It would be 2.50 eV on Ti, 3.29 eV on N1 and 3.84 eV on N2, in the growth that favours each. So those differences aren't site preferences. In a growth in which the host is poorest in V, the Cu prefers the site of V to that of Ti by 0.71 eV. In a growth in which the host is poorest in Ti, the Cu prefers the site of V to that of Ti by 0.71 eV. In a growth in which the host is poorest in N, the Cu prefers the site of V to that of N1 by 0.39 eV. None of the compounds of Cu that were calculated would form first in that growth, so the heat at saturation is the same. The higher that is, the less dissolves. The host lies 70 meV per atom above its competing phases, which set the chemical potentials. Its own atoms' are on average that much higher, and one element's may be several times that, which would shift the heats.", "Relaxing moves the nearest atoms: 6 N by 0.08 Å outwards on average. By the cell's stress and the host's bulk modulus, each atom of Cu would shrink the crystal by 0.7 Å³, or 7% of a mean atom's volume. The Cu itself has next to no moment. The cell has a net moment of 1.03 μB.", "With the Cu on N1, a check fails. The crystal itself has a lower form, into which the defect lets it relax. With the atom put back, the supercell of 96 atoms relaxes to 2 meV per atom under the crystal, or 0.20 eV in all. There V has moved furthest, by 0.09 Å, and to within 0.1 Å the space group is P-1. In a metal, so small a gain may come from the sampling of k-points. With the Cu on N2, a check fails. The crystal itself has a lower form, into which the defect lets it relax. With the atom put back, the supercell of 96 atoms relaxes to 2 meV per atom under the crystal, or 0.20 eV in all. There V has moved furthest, by 0.10 Å, and to within 0.1 Å the space group is C2/c. In a metal, so small a gain may come from the sampling of k-points. That bears on no value, but does on any figure above for that site or pair.", "The remaining notes are on the crystal's structure and ground state.", "In its magnetic order, a distortion strains the crystal by up to 0.5%, which is averaged out in the structure that is given."]}, "run_times": {"this_property": ["Choice of a supercell: 2 s on 16 vCPUs (AMD EPYC).", "r²SCAN single point, 15 runs (spin-polarised): from 46 s (16 atoms, 1,080 k-points) to 11 min (96 atoms, 180 k-points) on 16 vCPUs (AMD EPYC), summing to 69 min.", "r²SCAN single point, 4 runs (96 atoms, 180 k-points, spin-polarised): 9.4 to 13 min each on 32 vCPUs (AMD EPYC), summing to 44 min.", "r²SCAN relaxation in a fixed cell, 8 runs (96 atoms, 3×3×3 k-mesh, spin-polarised): from 5.3 min (11 steps) to 23 min (18 steps) on 16 vCPUs (AMD EPYC), summing to 84 min.", "Together these used 64 vCPU-hours.", "Its runs, timed or not, include those on the perfect crystal, but not any shared ones behind its elements' energies and its competing phases."]}}